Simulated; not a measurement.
{"formula": "Ta3Be2B4", "space_group": "C2/m", "property": "electric field gradients and quadrupole couplings", "method": {"name": "r²SCAN", "program": "dft", "known_error": "In our tests on 74 crystals, 83 quadrupole couplings of various elements lay typically 10% from the measured ones, and within 25% four times in five, though small ones can be far off."}, "notes": ["The gradients are for atoms at rest. Vzz is the tensor's principal value of largest size. A coupling is the size of eQVzz/h, for the isotope's tabulated quadrupole moment Q (Stone, IAEA, INDC(NDS)-0833, 2021). A site's number counts its element's sites in the structure's order.", "Spin–orbit coupling is left out, which can move the gradients at and beside Ta. In our tests it moved some heavy elements' by next to nothing, and Bi's in Bi₂Se₃ by over half."], "caution": "Some of these results are doubtful; see the notes after them.", "values": {"sites": {"Ta1": {"Vzz_1e21_V_per_m2": 6.23, "asymmetry": 0.49, "isotope": "181Ta", "quadrupole_coupling_size_MHz": 478, "highest_NQR_line_MHz": 99.9}, "Ta2": {"Vzz_1e21_V_per_m2": 3.38, "asymmetry": 0.94, "isotope": "181Ta", "quadrupole_coupling_size_MHz": 259, "highest_NQR_line_MHz": 50.2}, "Be": {"Vzz_1e21_V_per_m2": -0.03}, "B1": {"Vzz_1e21_V_per_m2": -0.22, "asymmetry": 0.89, "Vzz_axis": "along b", "isotope": "11B", "quadrupole_coupling_size_MHz": 0.216, "highest_NQR_line_MHz": 0.121}, "B2": {"Vzz_1e21_V_per_m2": -0.17, "asymmetry": 0.87, "Vzz_axis": "towards a neighbouring Be", "isotope": "11B", "quadrupole_coupling_size_MHz": 0.168, "highest_NQR_line_MHz": 0.094}}}, "structure": {"cell": {"a": 8.544, "b": 3.188, "c": 6.426, "beta": 100.15}, "sites": [["Ta", "2a", 0, 0, 0], ["Ta", "4i", 0.3337, 0, 0.3314], ["Be", "4i", 0.3889, 0, 0.7234], ["B", "4i", 0.053, 0, 0.3936], ["B", "4i", 0.2764, 0, 0.9497]], "relaxed_in": "r²SCAN", "starting_structure": "a calculated one from the Alexandria database"}, "ground_state": {"method": "r²SCAN", "program": "dft", "energy_above_hull_meV_per_atom": 0, "magnetic_order": "none"}, "notes_on_the_results": {"notes": ["By Löwdin's projections, B1's p orbital along the axis of Vzz holds 0.89 electrons, and the two across it 0.87 each on average; B2's p orbital along the axis of Vzz holds 0.88 electrons, and the two across it 0.87 each on average. These counts move charge from anions to cations, so they compare only between sites with like neighbours, and to about 0.03 electron. In our tests an imbalance of under 0.2 electron followed the gradient poorly.", "At Ta1, Ta2 and Be, a coarser mesh of k-points may change the gradient by up to a quarter, or by 0.04 × 10²¹ V/m² where it is small.", "At Be the asymmetry comes out as 0.30, and 9Be's coupling and highest NQR line as 0.035 and 0.018 MHz. Only Vzz is given as a value, and it shows only that the gradient is near zero, since in a metal so small a one may be mostly the k-mesh's noise.", "Where the asymmetry is near 1, Vzz's sign and axis say little."]}, "run_times": {"this_property": ["r²SCAN single point with electric field gradients, 2 runs (9 atoms): 14 s (2,430 k-points) and 44 s (5,400 k-points) on 16 vCPUs (Intel Xeon).", "r²SCAN single point (9 atoms, 1,176 k-points): 7 s on 16 vCPUs (Intel Xeon).", "Together these used 17 vCPU-minutes."]}}